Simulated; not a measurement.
{"formula": "SrFeGa3", "space_group": "Pm-3m", "property": "magnetocrystalline anisotropy and orbital moments", "method": {"name": "r²SCAN with spin–orbit coupling, by second variation with a local stand-in for r²SCAN's exchange–correlation kernel in the spins' response", "program": "dft", "known_error": "We haven't tested its orbital moments against measurements."}, "notes": ["In the calculated order, spins are opposed in all of the Fe–Fe pairs at 4.65 Å and in none at 6.58 Å. The real crystal's pattern can be another.", "Orbital moments are means over a site's atoms, within atomic spheres, in second variation, and positive where parallel to the atom's spin.", "The finest k-mesh has 216 points, with 117 empty bands and a smearing of 0.1 eV.", "The remaining notes are on the crystal's structure and ground state.", "r²SCAN puts the magnetic metals Cr, Fe and Co too low in energy beside many of their compounds, so one that has been made can seem unstable, most of all where that element is among its competing phases.", "r²SCAN can give a metal moments that are too large, or that the real one lacks, and can choose the wrong order."], "structure": {"cell": {"a": 4.655}, "sites": [["Sr", "1a", 0, 0, 0], ["Fe", "1b", 0.5, 0.5, 0.5], ["Ga", "3c", 0, 0.5, 0.5]], "relaxed_in": "r²SCAN", "starting_structure": "a calculated one from the Alexandria database"}, "values": {"anisotropy_constant_MJ_per_m3": null, "orbital_moments_μB": {"spins along a": {"Fe": 0.037}}}, "ground_state": {"method": "r²SCAN", "program": "dft", "energy_above_hull_meV_per_atom": 154, "magnetic_order": "antiferromagnetic"}, "notes_on_the_results": {"notes": ["Spin–orbit coupling is added to the collinear state by second variation. In r²SCAN the spin moments within atomic spheres are Fe ±1.87 μB.", "The crystal and its order are cubic, so to second order in the coupling no direction is favoured. The fourth-order constant that is left isn't calculated. In a metal it is usually some hundredths of a MJ/m³, but can be much more where an atom has a large orbital moment."]}, "run_times": {"this_property": ["r²SCAN single point with force-theorem magnetic anisotropy (10 atoms, 6×6×6 k-mesh, spin-polarised): 54 s on 4 vCPUs (Intel Xeon)."]}}